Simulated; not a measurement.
{"subject": "A step of wet etching: the Si–F bond of Si(OH)₃–F, attacked in water by water, helped by NH₄⁺, with 3 further water molecules", "context": "The molecule can be a dissolved product of etching. The etchant is met in ammonium salts. Clusters and etchants are crossed systematically, so this needn't be a workable etch, and one step's rate isn't a film's etch rate.", "cluster_smiles": "O[Si:1](O)(O)[F:2]", "etchant_smiles": "[OH2:3].[NH4+]", "numbered_atoms": "1 is the centre, 2 leaves it, and 3 or an atom like it attacks. Protons on N, O, S and halogens are free to move, so the names are of the starting forms.", "total_charge": 1, "method": {"search": "A learned potential (OrbMol-v2), with a correction for the solvent that we fitted to DFT, searched at random for the complexes, intermediates and saddles, with protons passing directly or by way of the other molecules. It kept only paths on which the named etchant breaks the named bond, though a water may bind the centre too, and which leave the cluster's other bonds whole. So an attack by another of the molecules, on another bond or on a capping group may be faster. Most of that search ran on a quicker network that we taught to copy the potential, which then refined the lowest. All structures are closed shells, so no path by way of radicals, or of the solid's own electrons and holes, was searched.", "structures_and_vibrations": "B3LYP-D4 in PySCF, in a C-PCM continuum of water with SMD's radii (but at least 2 Å for metals), then converged the lowest candidates, followed each saddle downhill to both its ends by relaxations in short steps, and gave the vibrations, by differences of its forces. Its basis is def2-SVP on H to F, and def2-TZVP on heavier atoms without the main groups' f functions, with diffuse functions on N, chalcogens and halogens. Every structure, vibration and energy here is from DFT or beyond. ", "energies": "Final energies are single points by PySCF, in the def2-TZVPD basis with density fitting, in SMD's continuum of water at 25 °C, with SMD18's radii for Br and I and at least 2 Å for each metal. Elements past Kr have def2's scalar-relativistic core potentials, and there is no other relativity, no spin–orbit coupling and no counterpoise correction. The second continuum is C-PCM, with 1.2 times the van der Waals radii (1.32 Å for H, and at least 2.4 Å for metals) and no surface tensions. The values in a vacuum are on the same structures. There most ions with two or more negative charges don't bind their last electrons, which only the basis holds in. CCSD(T) is a composite estimate of its basis limit in a vacuum, with ωB97M-V's solvation energy added: Hartree–Fock in quadruple zeta, MP2's correlation extrapolated from triple and quadruple zeta (both by PySCF), and Psi4's DLPNO-CCSD(T) less its local MP2 in triple zeta, with its normal cut-offs, but for a tight one on pairs and looser ones on triples. The bases are jun-cc-pV(n+d)Z for H, B to F and Al to Cl, cc-pwCVnZ for the d block, and aug-cc-pwCVnZ less its highest diffuse shell for the heavier p block, with core potentials from Cu on. The d block's outer cores and the heavier p block's d shells are correlated, and other cores are frozen. On 14 small reactions of ours, the local approximation was 0.014 eV (0.6% of their mean size) from canonical CCSD(T) on average, and at most 0.04 eV (3%), and bound every complex a little too weakly.", "charges_and_bond_orders": "Charges, Wiberg's bond orders (both in intrinsic atomic orbitals) and frontier levels are ωB97M-V's in SMD. Atoms are numbered by their lines in that point's own structure, and angles are in degrees.", "free_energies": "A free energy adds to each method's energy the zero-point and thermal terms of a rigid rotor and harmonic oscillator, with Grimme's free-rotor entropy for soft modes, at 1 mol/L. Each state is the lowest arrangement that was found for it, with no symmetry number or entropy of conformers, so values are for one bond. Changes of conformer and of hydrogen bonds, the moves of protons away from an intermediate's centre or within the reactants' and products' complexes, and a metal's uptake of water are all taken to be fast.", "barriers_and_rates": "The barrier is the largest rise in free energy along the path, from the separate reactants, their complex, or any intermediate that is reached before that rise's top. B3LYP-D4, with estimated thermal terms, judges which minima off the path are so reached. But where such a minimum seemed deep enough to raise the barrier, and its way in lay within about 30 kJ/mol of that top, ωB97M-V at 25 °C settles it for all methods. Every method's barrier is along the path that is lowest by ωB97M-V, which needn't be its own lowest. Rates are Eyring's, with no tunnelling or recrossing. The continuum is that of pure water at 25 °C at every temperature, which is a rough stand-in for a hot or concentrated bath, and its own entropy is counted in the energy. Bringing molecules together costs a gas's entropy here, so a barrier from the separate reactants probably grows too fast with temperature, by roughly 15 kJ/mol in 100 K, and these rates give no reliable activation energy."}, "known_errors": "These calculations missed their check against measurements, in every method. On 31 measured rates of molecules in water, ωB97M-V's barriers are 13 kJ/mol (17%) off on average, which is over a hundredfold in rate. It orders 49 of 53 clearly different pairs of molecules' rates rightly, but its differences are about as far off as the measured ones are large. Against 19 etch rates of Si, Ge and their compounds, each taken as one site's barrier, it's 27 kJ/mol (30%) off, and orders only 16 of 21 clear pairs rightly, so it doesn't predict selectivities. Its 22 activation energies are 30 kJ/mol (51%) too low on average. No molecule tested an oxidation, fluoride's attack on Si, or any bond of Si or Ge but Si–O, and nothing tested HfO₂, ZrO₂, a low-k film or any III–V compound but AlN. Water's own path also runs in such a bath, so a barrier above water's doesn't mean that this etchant slows the step. In our own tests, three new searches in place of the one, with an earlier and less thorough way of following them up, moved 102 barriers by 4 kJ/mol (6%) on average, 13 of them by over 10, and by at most 26. Converging and vibrating the structures again in a triple-zeta basis on every atom moved 21 smaller cases' barriers by 1.2 kJ/mol (1.4%) on average, and by at most 4. The forces leave out the grid's response. Adding it, on a finer grid, moved 34 structures' free energies by 0.3 kJ/mol on average (0.4% of a typical barrier), and by at most 3.", "separate_reactants": {"about": "The zero of every level is the cluster alone at 1 mol/L, and the etchant together with its waters at 1 mol/L, each in the continuum. The etchant's waters are arranged as in a further search, for forms with fewer hydrogen bonds, whose softer vibrations lower the free energy. ", "cluster": {"centre": "Si2", "centre's_charge": 2.03, "centre's_neighbours": [{"atoms": "Si2–F5", "group": "F, which leaves", "length_ang": 1.612, "bond_order": 0.62, "charge": -0.59, "hydrogen_bonds_accepted": 0}, {"atoms": "Si2–O1", "group": "OH", "length_ang": 1.621, "bond_order": 0.77, "charge": -0.91, "hydrogen_bonds_accepted": 0, "angle_from_the_leaving_atom": 109}, {"atoms": "Si2–O3", "group": "OH", "length_ang": 1.624, "bond_order": 0.77, "charge": -0.92, "hydrogen_bonds_accepted": 0, "angle_from_the_leaving_atom": 107}, {"atoms": "Si2–O4", "group": "OH", "length_ang": 1.617, "bond_order": 0.77, "charge": -0.91, "hydrogen_bonds_accepted": 0, "angle_from_the_leaving_atom": 111}], "highest_filled_eV": -11.903, "lowest_empty_eV": 0.567}, "etchant_with_its_waters": {"molecules": "NH₄⁺ + 4 H₂O", "highest_filled_eV": -11.827, "imaginary_modes_counted_as_real_per_cm": ["42i", "26i", "24i"]}}, "mechanism": "associative: the centre takes a new group, and the bond breaks afterwards", "lowest_path_found": [{"point": "the reactants' complex", "molecules": "SiH₃O₃F + NH₄⁺ + 4 H₂O", "free_energy_at_25_C_kJ_per_mol": {"ωB97M-V": 22.6, "PBE0-D3(BJ)": 13.8, "r²SCAN-D4": 9.7, "LC-ωPBE-D3(BJ)": 25.1, "CCSD(T)": 26.6, "ωB97M-V in C-PCM": 23.8}, "energy_without_thermal_terms_by_ωB97M-V_kJ_per_mol": -66.9, "centre": "Si2", "centre's_charge": 2.0, "centre's_neighbours": [{"atoms": "Si2–F5", "group": "F, which leaves", "length_ang": 1.614, "bond_order": 0.61, "charge": -0.59, "hydrogen_bonds_accepted": 0}, {"atoms": "Si2–O1", "group": "OH", "length_ang": 1.613, "bond_order": 0.8, "charge": -0.94, "hydrogen_bonds_accepted": 0, "angle_from_the_leaving_atom": 104}, {"atoms": "Si2–O3", "group": "OH", "length_ang": 1.632, "bond_order": 0.74, "charge": -0.91, "hydrogen_bonds_accepted": 1, "angle_from_the_leaving_atom": 108}, {"atoms": "Si2–O4", "group": "OH", "length_ang": 1.62, "bond_order": 0.79, "charge": -0.94, "hydrogen_bonds_accepted": 0, "angle_from_the_leaving_atom": 108}]}, {"point": "saddle 1", "what": "Between the two ends of its descents, Si2–O10 forms.", "unstable_mode_per_cm": "61i", "that_mode_mostly_changes": ["Si2–O10"], "free_energy_at_25_C_kJ_per_mol": {"ωB97M-V": 49.5, "PBE0-D3(BJ)": 49.9, "r²SCAN-D4": 43.6, "LC-ωPBE-D3(BJ)": 54.9, "CCSD(T)": 55.9, "ωB97M-V in C-PCM": 52.8}, "energy_without_thermal_terms_by_ωB97M-V_kJ_per_mol": -37.9, "centre": "Si2", "centre's_charge": 1.97, "centre's_neighbours": [{"atoms": "Si2–F5", "group": "F, which leaves", "length_ang": 1.635, "bond_order": 0.57, "charge": -0.61, "hydrogen_bonds_accepted": 0}, {"atoms": "Si2–O1", "group": "OH", "length_ang": 1.635, "bond_order": 0.76, "charge": -0.91, "hydrogen_bonds_accepted": 0, "angle_from_the_leaving_atom": 98}, {"atoms": "Si2–O3", "group": "OH", "length_ang": 1.652, "bond_order": 0.71, "charge": -0.89, "hydrogen_bonds_accepted": 1, "angle_from_the_leaving_atom": 100}, {"atoms": "Si2–O4", "group": "OH", "length_ang": 1.637, "bond_order": 0.75, "charge": -0.91, "hydrogen_bonds_accepted": 0, "angle_from_the_leaving_atom": 98}, {"atoms": "Si2–O10", "group": "OH₂", "length_ang": 2.38, "bond_order": 0.18, "charge": -0.78, "hydrogen_bonds_accepted": 0, "angle_from_the_leaving_atom": 178}]}, {"point": "intermediate 1", "what": "an adduct", "molecules": "SiH₅O₄F + NH₄⁺ + 3 H₂O", "free_energy_at_25_C_kJ_per_mol": {"ωB97M-V": 45.7, "PBE0-D3(BJ)": 44.2, "r²SCAN-D4": 35.6, "LC-ωPBE-D3(BJ)": 48.9, "CCSD(T)": 54.1, "ωB97M-V in C-PCM": 48.8}, "energy_without_thermal_terms_by_ωB97M-V_kJ_per_mol": -53.6, "centre": "Si2", "centre's_charge": 1.93, "centre's_neighbours": [{"atoms": "Si2–F5", "group": "F, which leaves", "length_ang": 1.704, "bond_order": 0.52, "charge": -0.64, "hydrogen_bonds_accepted": 0}, {"atoms": "Si2–O1", "group": "OH", "length_ang": 1.674, "bond_order": 0.69, "charge": -0.89, "hydrogen_bonds_accepted": 1, "angle_from_the_leaving_atom": 93}, {"atoms": "Si2–O3", "group": "OH", "length_ang": 1.661, "bond_order": 0.72, "charge": -0.92, "hydrogen_bonds_accepted": 0, "angle_from_the_leaving_atom": 94}, {"atoms": "Si2–O4", "group": "OH₂", "length_ang": 1.871, "bond_order": 0.41, "charge": -0.71, "hydrogen_bonds_accepted": 0, "angle_from_the_leaving_atom": 178}, {"atoms": "Si2–O10", "group": "OH", "length_ang": 1.673, "bond_order": 0.69, "charge": -0.89, "hydrogen_bonds_accepted": 1, "angle_from_the_leaving_atom": 93}]}, {"point": "saddle 2", "what": "Between the two ends of its descents, H21 moves from O4 to O8.", "unstable_mode_per_cm": "348i", "that_mode_mostly_changes": ["O4–H21", "O8–H21"], "free_energy_at_25_C_kJ_per_mol": {"ωB97M-V": 56.8, "PBE0-D3(BJ)": 47.9, "r²SCAN-D4": 38.2, "LC-ωPBE-D3(BJ)": 54.2, "CCSD(T)": 68.1, "ωB97M-V in C-PCM": 61.2}, "energy_without_thermal_terms_by_ωB97M-V_kJ_per_mol": -35.4, "note": "By ωB97M-V, with the thermal terms, it lies under a neighbouring minimum, and so is no barrier from that side.", "centre": "Si2", "centre's_charge": 1.93, "centre's_neighbours": [{"atoms": "Si2–F5", "group": "F, which leaves", "length_ang": 1.731, "bond_order": 0.49, "charge": -0.66, "hydrogen_bonds_accepted": 0}, {"atoms": "Si2–O1", "group": "OH", "length_ang": 1.683, "bond_order": 0.67, "charge": -0.88, "hydrogen_bonds_accepted": 1, "angle_from_the_leaving_atom": 91}, {"atoms": "Si2–O3", "group": "OH", "length_ang": 1.672, "bond_order": 0.71, "charge": -0.93, "hydrogen_bonds_accepted": 0, "angle_from_the_leaving_atom": 91}, {"atoms": "Si2–O4", "group": "OH", "length_ang": 1.789, "bond_order": 0.49, "charge": -0.81, "hydrogen_bonds_accepted": 1, "angle_from_the_leaving_atom": 179}, {"atoms": "Si2–O10", "group": "OH", "length_ang": 1.685, "bond_order": 0.67, "charge": -0.89, "hydrogen_bonds_accepted": 1, "angle_from_the_leaving_atom": 91}], "other_changing_bonds": [{"atoms": "O4–H21", "length_ang": 1.265, "bond_order": 0.36}, {"atoms": "O8–H21", "length_ang": 1.154, "bond_order": 0.47}]}, {"point": "intermediate 2", "what": "an adduct", "molecules": "SiH₄O₄F⁻ + NH₄⁺ + H₃O⁺ + 2 H₂O", "free_energy_at_25_C_kJ_per_mol": {"ωB97M-V": 57.8, "PBE0-D3(BJ)": 49.5, "r²SCAN-D4": 39.4, "LC-ωPBE-D3(BJ)": 55.8, "CCSD(T)": 69.3, "ωB97M-V in C-PCM": 62.6}, "energy_without_thermal_terms_by_ωB97M-V_kJ_per_mol": -36.9, "centre": "Si2", "centre's_charge": 1.92, "centre's_neighbours": [{"atoms": "Si2–F5", "group": "F, which leaves", "length_ang": 1.733, "bond_order": 0.49, "charge": -0.66, "hydrogen_bonds_accepted": 0}, {"atoms": "Si2–O1", "group": "OH", "length_ang": 1.688, "bond_order": 0.67, "charge": -0.89, "hydrogen_bonds_accepted": 1, "angle_from_the_leaving_atom": 91}, {"atoms": "Si2–O3", "group": "OH", "length_ang": 1.673, "bond_order": 0.71, "charge": -0.92, "hydrogen_bonds_accepted": 0, "angle_from_the_leaving_atom": 91}, {"atoms": "Si2–O4", "group": "OH", "length_ang": 1.784, "bond_order": 0.5, "charge": -0.83, "hydrogen_bonds_accepted": 1, "angle_from_the_leaving_atom": 178}, {"atoms": "Si2–O10", "group": "OH", "length_ang": 1.683, "bond_order": 0.67, "charge": -0.89, "hydrogen_bonds_accepted": 1, "angle_from_the_leaving_atom": 91}], "imaginary_modes_counted_as_real_per_cm": ["64i"]}, {"point": "saddle 3", "what": "Between the two ends of its descents, Si2–F5 breaks, H18 moves from O10 to F5 and H25 moves from O6 to O10.", "unstable_mode_per_cm": "177i", "that_mode_mostly_changes": ["Si2–F5", "F5–H18"], "free_energy_at_25_C_kJ_per_mol": {"ωB97M-V": 83.8, "PBE0-D3(BJ)": 77.3, "r²SCAN-D4": 65.7, "LC-ωPBE-D3(BJ)": 83.2, "CCSD(T)": 100.2, "ωB97M-V in C-PCM": 91.9}, "energy_without_thermal_terms_by_ωB97M-V_kJ_per_mol": -10.2, "centre": "Si2", "centre's_charge": 1.91, "centre's_neighbours": [{"atoms": "Si2–F5", "group": "F, which leaves", "length_ang": 2.154, "bond_order": 0.23, "charge": -0.63, "hydrogen_bonds_accepted": 1}, {"atoms": "Si2–O1", "group": "OH", "length_ang": 1.649, "bond_order": 0.74, "charge": -0.91, "hydrogen_bonds_accepted": 0, "angle_from_the_leaving_atom": 82}, {"atoms": "Si2–O3", "group": "OH", "length_ang": 1.65, "bond_order": 0.73, "charge": -0.91, "hydrogen_bonds_accepted": 0, "angle_from_the_leaving_atom": 83}, {"atoms": "Si2–O4", "group": "OH", "length_ang": 1.668, "bond_order": 0.69, "charge": -0.89, "hydrogen_bonds_accepted": 1, "angle_from_the_leaving_atom": 82}, {"atoms": "Si2–O9", "group": "OH", "length_ang": 1.685, "bond_order": 0.64, "charge": -0.91, "hydrogen_bonds_accepted": 1, "angle_from_the_leaving_atom": 178}], "other_changing_bonds": [{"atoms": "F5–H18", "length_ang": 1.336, "bond_order": 0.25}, {"atoms": "O6–H25", "length_ang": 1.46, "bond_order": 0.23}, {"atoms": "O10–H18", "length_ang": 1.07, "bond_order": 0.57}, {"atoms": "O10–H25", "length_ang": 1.052, "bond_order": 0.6}]}, {"point": "the products' complex", "molecules": "SiH₄O₄ + HF + NH₄⁺ + 3 H₂O", "free_energy_at_25_C_kJ_per_mol": {"ωB97M-V": 46.5, "PBE0-D3(BJ)": 33.0, "r²SCAN-D4": 27.7, "LC-ωPBE-D3(BJ)": 44.1, "CCSD(T)": 58.4, "ωB97M-V in C-PCM": 50.1}, "energy_without_thermal_terms_by_ωB97M-V_kJ_per_mol": -38.3, "centre": "Si2", "centre's_charge": 1.96, "centre's_neighbours": [{"atoms": "Si2–F5", "group": "FH, which leaves", "length_ang": 3.72, "bond_order": 0, "charge": -0.57, "hydrogen_bonds_accepted": 2}, {"atoms": "Si2–O1", "group": "OH", "length_ang": 1.651, "bond_order": 0.69, "charge": -0.89, "hydrogen_bonds_accepted": 1}, {"atoms": "Si2–O3", "group": "OH", "length_ang": 1.631, "bond_order": 0.77, "charge": -0.94, "hydrogen_bonds_accepted": 0}, {"atoms": "Si2–O4", "group": "OH", "length_ang": 1.624, "bond_order": 0.77, "charge": -0.94, "hydrogen_bonds_accepted": 0}, {"atoms": "Si2–O9", "group": "OH", "length_ang": 1.634, "bond_order": 0.75, "charge": -0.92, "hydrogen_bonds_accepted": 0}]}], "barrier": {"at_25_C_kJ_per_mol": {"ωB97M-V": 83.8, "PBE0-D3(BJ)": 77.3, "r²SCAN-D4": 65.7, "LC-ωPBE-D3(BJ)": 83.2, "CCSD(T)": 100.2, "ωB97M-V in C-PCM": 91.9}, "range_over_the_methods_kJ_per_mol": 34.5, "that_range_as_percent_of_ωB97M-V's_barrier": 41, "by_ωB97M-V_it_runs": "from the separate reactants to saddle 3", "its_parts_by_ωB97M-V_kJ_per_mol": {"energy_in_a_vacuum": 15.9, "the_continuum": -26.1, "zero_point_energy": 22.5, "thermal_enthalpy": -16.1, "minus_T_times_entropy": 87.7}, "the_same_rise_by_the_structures'_B3LYP-D4_kJ_per_mol": 76.0}, "rates": [{"celsius": 25, "barrier_by_ωB97M-V_kJ_per_mol": 83.8, "log10_of_the_rate_per_second_with_1_mol_per_L_of_etchant": {"ωB97M-V": -1.9, "PBE0-D3(BJ)": -0.7, "r²SCAN-D4": 1.3, "LC-ωPBE-D3(BJ)": -1.8, "CCSD(T)": -4.8, "ωB97M-V in C-PCM": -3.3}, "log10_of_the_dilute_rate_constant_from_the_separate_reactants_by_ωB97M-V_L_per_mol_s": -1.9}, {"celsius": 80, "barrier_by_ωB97M-V_kJ_per_mol": 99.1, "log10_of_the_rate_per_second_with_1_mol_per_L_of_etchant": {"ωB97M-V": -1.8, "PBE0-D3(BJ)": -0.8, "r²SCAN-D4": 0.9, "LC-ωPBE-D3(BJ)": -1.7, "CCSD(T)": -4.2, "ωB97M-V in C-PCM": -3.0}}], "another_path": {"mechanism": "associative: the centre takes a new group, and the bond breaks afterwards", "points": ["the reactants' complex", "saddle 1", "intermediate 1", {"point": "saddle 4", "what": "Between the two ends of its descents, Si2–F5 breaks, H15 moves from O6 to O9 and H21 moves from O8 to O6.", "unstable_mode_per_cm": "180i", "that_mode_mostly_changes": ["Si2–F5"], "free_energy_at_25_C_kJ_per_mol": {"ωB97M-V": 93.8, "PBE0-D3(BJ)": 87.3, "r²SCAN-D4": 73.1, "LC-ωPBE-D3(BJ)": 93.2, "CCSD(T)": 107.9, "ωB97M-V in C-PCM": 105.5}, "energy_without_thermal_terms_by_ωB97M-V_kJ_per_mol": 8.0, "centre": "Si2", "centre's_charge": 1.92, "centre's_neighbours": [{"atoms": "Si2–F5", "group": "F, which leaves", "length_ang": 2.228, "bond_order": 0.21, "charge": -0.66, "hydrogen_bonds_accepted": 2}, {"atoms": "Si2–O1", "group": "OH", "length_ang": 1.649, "bond_order": 0.74, "charge": -0.92, "hydrogen_bonds_accepted": 0, "angle_from_the_leaving_atom": 81}, {"atoms": "Si2–O3", "group": "OH", "length_ang": 1.645, "bond_order": 0.73, "charge": -0.89, "hydrogen_bonds_accepted": 1, "angle_from_the_leaving_atom": 85}, {"atoms": "Si2–O4", "group": "OH", "length_ang": 1.649, "bond_order": 0.74, "charge": -0.92, "hydrogen_bonds_accepted": 0, "angle_from_the_leaving_atom": 81}, {"atoms": "Si2–O8", "group": "OH", "length_ang": 1.697, "bond_order": 0.61, "charge": -0.85, "hydrogen_bonds_accepted": 1, "angle_from_the_leaving_atom": 179}], "other_changing_bonds": [{"atoms": "O6–H15", "length_ang": 1.062, "bond_order": 0.59}, {"atoms": "O6–H21", "length_ang": 1.045, "bond_order": 0.61}, {"atoms": "O8–H21", "length_ang": 1.471, "bond_order": 0.21}, {"atoms": "O9–H15", "length_ang": 1.438, "bond_order": 0.24}], "other_imaginary_modes_counted_as_real_per_cm": ["29i", "18i", "7i"]}, "the products' complex"], "barrier_at_25_C_kJ_per_mol": {"ωB97M-V": 93.8, "PBE0-D3(BJ)": 87.3, "r²SCAN-D4": 73.1, "LC-ωPBE-D3(BJ)": 93.2, "CCSD(T)": 107.9, "ωB97M-V in C-PCM": 105.5}}, "net_reaction": {"about": "That bond's reaction with the neutral reagent, between separate molecules in the continuum with no explicit water, each at 1 mol/L but for water, which is pure. Against eight measured equilibria, ωB97M-V's net reactions are 28 kJ/mol (109%) too favourable for the four in which HF replaces a borate's OH, and 6 (47%) off on average for the rest. Against the NBS tables (Wagman et al., J. Phys. Chem. Ref. Data 11, Suppl. 2, 1982), ωB97M-V in SMD hydrates a lone HF 14 kJ/mol (43%) too weakly, and a water 4 kJ/mol (16%) too strongly, which by itself makes the side with HF too high.", "smiles": "O + O[Si](O)(O)F >> F + O[Si](O)(O)O", "free_energy_at_25_C_kJ_per_mol": {"ωB97M-V": 34.2, "PBE0-D3(BJ)": 32.8, "r²SCAN-D4": 36.2, "LC-ωPBE-D3(BJ)": 33.0, "CCSD(T)": 35.1, "ωB97M-V in C-PCM": 31.8}, "energy_without_thermal_terms_by_ωB97M-V_kJ_per_mol": 40.0}, "starts_in_the_search": 10371, "series": ["Si–F, with OH or F on the centre, in which what changes is the number of F groups on the centre", "Si–F, with OH or OSiH₃ on the centre, in which what changes is the number of OSiH₃ groups on the centre", "Si(OH)₃–F with each etchant"], "structures_ang": {"the separate cluster": ["O -1.087 -1.129 0.441", "Si -0.142 0.113 -0.001", "O 1.451 -0.195 -0.054", "O -0.678 0.520 -1.471", "F -0.366 1.325 1.038", "H -0.945 -1.585 1.284", "H 1.980 -0.239 0.757", "H -0.212 1.190 -1.994"], "the reactants' complex": ["O -1.645 -2.068 1.417", "Si -1.820 -1.094 0.142", "O -1.524 0.454 0.562", "O -0.942 -1.572 -1.133", "F -3.380 -1.229 -0.251", "O 0.752 -2.001 2.598", "N 2.306 -0.071 -0.537", "O -1.314 2.334 -1.371", "O 0.948 0.641 1.834", "O 0.290 0.398 -2.480", "H -0.762 -2.102 1.882", "H -1.494 1.163 -0.133", "H -0.505 -0.890 -1.709", "H 0.936 -1.039 2.487", "H 0.709 -2.147 3.556", "H 1.885 0.245 0.366", "H 3.193 0.416 -0.701", "H 2.483 -1.081 -0.494", "H 1.642 0.130 -1.317", "H -2.140 2.581 -1.818", "H -0.919 3.172 -1.081", "H 1.132 1.423 2.378", "H 0.031 0.746 1.494", "H 0.386 0.399 -3.444", "H -0.247 1.192 -2.247"], "saddle 1": ["O -2.814 0.930 -0.990", "Si -2.542 0.356 0.517", "O -1.151 0.850 1.260", "O -3.137 -1.110 0.937", "F -3.633 1.277 1.313", "O 0.434 0.297 -2.603", "N 1.297 1.408 -0.094", "O 0.835 -2.063 1.140", "O 3.146 -0.499 0.996", "O -0.989 -1.052 -0.610", "H -2.368 0.512 -1.739", "H -1.272 1.468 1.998", "H -2.708 -1.875 0.526", "H -0.105 0.835 -3.204", "H 1.042 -0.195 -3.178", "H 1.581 2.391 -0.049", "H 0.421 1.263 0.449", "H 1.112 1.133 -1.078", "H 2.046 0.802 0.298", "H 1.665 -1.535 1.139", "H 0.498 -1.997 2.046", "H 3.842 -0.849 0.417", "H 3.593 -0.298 1.834", "H -0.480 -0.647 -1.347", "H -0.309 -1.403 0.020"], "intermediate 1": ["O -0.628 0.221 1.516", "Si 0.712 1.174 1.200", "O 2.199 0.709 1.776", "O 1.099 0.063 -0.256", "F 0.407 2.211 2.517", "O 1.488 -2.505 0.307", "N -1.437 -2.037 0.049", "O -1.570 2.266 -1.752", "O -0.729 -0.264 -2.125", "O 0.541 2.403 0.078", "H -1.153 0.508 2.278", "H 2.421 1.085 2.640", "H 1.343 -0.880 -0.023", "H 2.096 -2.972 -0.288", "H 1.825 -2.681 1.200", "H -0.611 -2.651 0.113", "H -1.290 -1.246 0.714", "H -2.296 -2.553 0.258", "H -0.817 2.407 -1.132", "H -1.430 2.899 -2.472", "H -1.131 0.644 -2.152", "H -0.391 -0.437 -3.017", "H -1.467 -1.628 -0.901", "H 0.384 3.269 0.484", "H 0.436 -0.008 -1.011"], "saddle 2": ["O 0.495 -0.030 -2.490", "Si 0.729 1.283 -1.464", "O 0.147 2.810 -1.817", "O -0.847 0.899 -0.709", "F 2.241 1.635 -2.229", "O -0.395 -2.527 -1.836", "N 0.249 0.921 2.464", "O -1.617 -1.250 0.084", "O -0.669 -1.794 2.537", "O 1.505 1.013 0.007", "H 1.229 -0.154 -3.109", "H 0.795 3.384 -2.249", "H -1.258 1.627 -0.221", "H -0.971 -2.866 -2.539", "H -0.061 -1.654 -2.164", "H -0.559 1.553 2.461", "H -0.079 -0.056 2.604", "H 0.752 0.987 1.542", "H 0.878 1.188 3.228", "H -1.253 -1.487 0.981", "H -1.235 -0.213 -0.249", "H 0.023 -2.474 2.590", "H -1.345 -2.066 3.179", "H -1.217 -1.884 -0.592", "H 2.463 1.154 -0.010"], "intermediate 2": ["O 0.410 0.068 -2.563", "Si 0.708 1.279 -1.425", "O 0.176 2.836 -1.725", "O -0.837 0.939 -0.601", "F 2.241 1.619 -2.160", "O -0.211 -2.470 -1.764", "N 0.209 0.979 2.458", "O -1.523 -1.278 0.132", "O -0.680 -1.751 2.623", "O 1.473 0.843 0.009", "H 1.106 0.003 -3.234", "H 0.805 3.373 -2.228", "H -1.605 1.357 -1.017", "H -0.762 -2.910 -2.430", "H 0.027 -1.590 -2.153", "H -0.596 1.611 2.393", "H -0.124 0.015 2.660", "H 0.726 0.971 1.542", "H 0.827 1.298 3.212", "H -1.191 -1.496 1.049", "H -1.202 -0.248 -0.167", "H 0.025 -2.413 2.717", "H -1.380 -2.034 3.234", "H -1.060 -1.884 -0.536", "H 2.439 0.882 -0.023"], "saddle 3": ["O -0.766 -1.303 2.994", "Si -0.557 -0.804 1.436", "O 0.547 -1.544 0.458", "O -0.960 0.777 1.091", "F 1.191 0.127 2.284", "O 2.052 1.227 -1.481", "N -1.678 -1.386 -2.066", "O -0.652 1.231 -1.613", "O -1.882 -1.559 0.719", "O 2.683 1.450 0.941", "H -0.102 -0.962 3.611", "H 1.469 -1.305 0.624", "H -0.388 1.436 1.513", "H 2.351 0.371 -1.829", "H 1.063 1.230 -1.586", "H -0.986 -2.044 -2.443", "H -2.549 -1.467 -2.602", "H 2.015 0.878 1.549", "H -1.310 -0.412 -2.123", "H -1.076 2.029 -1.965", "H -0.871 1.204 -0.650", "H -1.851 -1.591 -1.053", "H -2.754 -1.330 1.072", "H 2.603 2.388 1.189", "H 2.407 1.357 -0.071"], "the products' complex": ["O 2.255 -0.396 0.808", "Si 1.396 0.604 1.802", "O 1.157 2.080 1.152", "O 0.004 -0.172 2.119", "F -0.637 2.219 -0.862", "O -2.145 0.541 0.638", "N -1.666 -1.981 -0.553", "O 0.167 0.845 -2.596", "O 2.311 0.776 3.145", "O 0.964 -1.371 -1.401", "H 3.167 -0.153 0.583", "H 0.521 2.181 0.408", "H -0.823 0.096 1.644", "H -2.953 0.897 1.038", "H -1.772 1.252 0.072", "H -0.681 -1.868 -0.884", "H -1.983 -1.079 -0.136", "H -1.710 -2.722 0.155", "H -2.270 -2.235 -1.342", "H -0.547 0.622 -3.216", "H 0.483 -0.023 -2.197", "H 2.026 1.399 3.830", "H -0.273 1.572 -1.690", "H 1.515 -1.993 -1.900", "H 1.496 -1.091 -0.616"], "saddle 4": ["O -0.522 1.933 0.099", "Si 0.125 0.531 -0.481", "O -0.727 -0.861 -0.278", "O 1.765 0.431 -0.618", "F 0.639 0.284 1.673", "O -1.347 -0.795 -3.770", "N 2.105 2.037 2.968", "O -0.249 0.752 -2.122", "O -1.722 -2.591 -2.093", "O -0.705 -1.843 2.288", "H -0.416 2.043 1.056", "H -0.754 -1.283 0.614", "H 2.216 0.309 0.231", "H -2.177 -0.402 -4.095", "H -1.591 -1.616 -3.143", "H 2.359 2.800 2.330", "H 1.511 1.319 2.455", "H 2.964 1.598 3.320", "H 1.582 2.427 3.761", "H 0.124 1.537 -2.549", "H -0.900 -0.110 -3.119", "H -1.395 -2.025 -1.344", "H -2.653 -2.782 -1.897", "H -0.090 -1.070 2.318", "H -0.143 -2.625 2.396"]}, "run_times": ["search by a learned potential (OrbMol-v2) plus a model of solvation (25 atoms): 788 s on 32 vCPUs (AMD EPYC).", "convergence of saddles, with the descents to their ends, by B3LYP-D4 in C-PCM water, in PySCF, 4 runs (25 atoms): 490 to 731 s each on 8 vCPUs (AMD EPYC).", "relaxation of the lowest candidates by B3LYP-D4 in C-PCM water, in PySCF, 4 runs (25 atoms): 255 to 384 s each on 8 vCPUs (AMD EPYC).", "vibrations by B3LYP-D4 in C-PCM water, in PySCF, 8 runs (25 atoms): 500 to 787 s each on 16 vCPUs (AMD EPYC, Intel Xeon).", "search by a learned potential (OrbMol-v2) plus a model of solvation, 4 runs (2 to 9 atoms): 10 to 208 s each on 4 vCPUs (AMD EPYC).", "relaxation of the lowest candidates by B3LYP-D4 in C-PCM water, in PySCF, 5 runs (2 to 17 atoms): 12 to 159 s each on 4 vCPUs (AMD EPYC).", "vibrations by B3LYP-D4 in C-PCM water, in PySCF, 5 runs (2 to 17 atoms): 7 to 412 s each on 4 vCPUs (AMD EPYC).", "search by a learned potential (OrbMol-v2) plus a model of solvation (17 atoms): 461 s on 16 vCPUs (Intel Xeon).", "def2-TZVPD single points in PySCF, in four functionals in SMD water, and in ωB97M-V also in C-PCM and a vacuum, 13 runs (2 to 25 atoms): 11 to 870 s each on 4 vCPUs (AMD EPYC, Intel Xeon)."]}